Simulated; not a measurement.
{"formula": "Cu2Ta4O11", "space_group": "C2/c", "property": "effective masses", "method": {"name": "r²SCAN without spin–orbit coupling or phonons, as the bare bands' conductivity masses, averaged over each edge's carriers at 300 K", "program": "The DFT code and BoltzTraP2 26.3.1"}, "notes": ["A carrier's mass is the harmonic mean over directions.", "The distance to the next band is the least at one k-point, among the states within 0.1 eV of the edge.", "Spin–orbit coupling on its heavy atoms can change the masses markedly.", "Coordinates of k are in the reciprocal axes of the conventional cell.", "The remaining notes are on the crystal's structure and ground state.", "r²SCAN binds monovalent Cu in oxides too weakly against divalent Cu and the metal, by about 0.1 eV for each Cu atom in our test against measurement. So it makes Cu₂O unstable against CuO and Cu, though the real one is stable.", "r²SCAN puts Cu's and Ag's filled d levels too high, so such a compound's gap is typically 0.8 to 1.5 eV too narrow, and can close."], "caution": "Some of these results are doubtful; see the notes after them.", "structure": {"cell": {"a": 10.814, "b": 6.196, "c": 12.961, "beta": 106.21}, "sites": [["Cu", "4a", 0, 0, 0], ["Cu", "4b", 0, 0.5, 0], ["Ta", "4c", 0.25, 0.25, 0], ["Ta", "4e", 0, 0.6013, 0.25], ["Ta", "8f", 0.1814, 0.0568, 0.2515], ["O", "4e", 0, -0.0155, 0.25], ["O", "8f", 0.0813, 0.3669, 0.9078], ["O", "8f", 0.1228, 0.3603, 0.2502], ["O", "8f", 0.1571, 0.2638, 0.7225], ["O", "8f", 0.159, 0.0835, 0.09], ["O", "8f", 0.2351, 0.008, 0.9014]], "relaxed_in": "r²SCAN", "starting_structure": "a calculated one from the Materials Project"}, "values": {"electron_mass_mₑ": 1.6, "electron_masses_by_direction_mₑ": {"at 4° from [10−1]": 0.95, "at 15° from [101]": 2.5, "along b": 2.6}, "electron_density_of_states_mass_mₑ": 2.1, "effective_density_of_conduction_states_at_300_K_per_cm3": 7.6e+19, "conduction_bottom_at": "zone-boundary point k = (1, 0, 0)", "distance_to_the_next_conduction_band_eV": 0.09, "hole_mass_mₑ": 1.5, "hole_masses_by_direction_mₑ": {"normal to the ab plane": 1.2, "along b": 1.3, "along a": 2.6}, "hole_density_of_states_mass_mₑ": 1.5, "effective_density_of_valence_states_at_300_K_per_cm3": 4.6e+19, "valence_top_at": "Γ", "distance_to_the_next_valence_band_eV": 0.15}, "ground_state": {"method": "r²SCAN", "program": "dft", "energy_above_hull_meV_per_atom": 34, "magnetic_order": "none"}, "notes_on_the_results": {"notes": ["The gap of these bands, 1.47 eV, is well under HSE06's with spin–orbit coupling, 2.47, so their edges may be other states than the real ones, or have other shapes."], "on_the_method": {"known_error": "These bands' gap is far from HSE06's, which our tests don't cover, and a light band's mass can then be off by a factor of two or more."}}, "run_times": {"this_property": ["r²SCAN single point with band energies, 6 runs (34 atoms, 30 k-points): from 16 s (bands at 43 k-points) to 73 s (bands at 292 k-points) on 16 vCPUs (AMD EPYC), summing to 5.2 min.", "BoltzTraP2, band interpolation and Boltzmann transport (34 atoms, 6 bands, 611 irreducible k-points): 20 s on 4 vCPUs (AMD EPYC).", "Together these used 85 vCPU-minutes."]}}